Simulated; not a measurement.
{"formula": "KBa2P5O15", "space_group": "Pc", "property": "Raman spectrum", "method": {"name": "harmonic modes at Γ, from force constants, Born charges and Raman tensors by perturbation theory in r²SCAN, with Placzek's formula for a powder's areas at 532 nm and 300 K, off resonance", "program": "The DFT code, with our own scripts for the modes, their symmetries and their areas", "known_error": "In our tests on 40 insulators, half of 110 measured Raman lines were met within 1.4%, and nine in ten within 7%; the line of largest area was the one that is measured strongest in 8 of 10 crystals (whose spectra we took from memory), and no efficiency was set against a measured one."}, "notes": ["Strongest means of largest area. Widths aren't calculated, and a narrow line may stand taller.", "Only a few kinds of bond are examined in naming a mode's motion, so it may also stretch others.", "Stability away from Γ wasn't calculated.", "The remaining notes are on the crystal's structure and ground state.", "The gap in r²SCAN is typically 20 to 30% too narrow, by our tests."], "caution": "Some of these results are doubtful; see the notes after them.", "structure": {"cell": {"a": 8.651, "b": 7.33, "c": 13.798, "beta": 128.36}, "sites": [["K", "2a", 0, 0.1435, 0.0025], ["Ba", "2a", 0.1784, 0.336, 0.3782], ["Ba", "2a", 0.5906, 0.3711, 0.2899], ["P", "2a", 0.091, 0.3999, 0.6072], ["P", "2a", 0.3821, 0.1611, 0.9825], ["P", "2a", 0.4149, 0.8465, 0.2823], ["P", "2a", 0.7582, 0.3464, 0.6189], ["P", "2a", 0.8024, 0.0477, 0.1854], ["O", "2a", 0.1966, 0.4483, 0.1984], ["O", "2a", 0.2381, 0.2337, 0.6443], ["O", "2a", 0.2753, 0.0048, 0.4737], ["O", "2a", 0.3237, 0.2132, 0.8508], ["O", "2a", 0.3558, 0.3296, 0.0324], ["O", "2a", 0.4159, 0.0475, 0.2714], ["O", "2a", 0.5743, 0.3544, 0.4882], ["O", "2a", 0.5945, 0.2641, 0.8328], ["O", "2a", 0.6101, 0.1166, 0.0546], ["O", "2a", 0.7609, 0.166, 0.6845], ["O", "2a", 0.8145, 0.1231, 0.2905], ["O", "2a", 0.8112, 0.5, 0.7049], ["O", "2a", 0.9367, 0.3012, 0.6159], ["O", "2a", 0.9699, 0.0834, 0.1843], ["O", "2a", 0.9908, 0.4439, 0.4748]], "relaxed_in": "r²SCAN", "starting_structure": "a measured one from the Crystallography Open Database"}, "values": {"lines_allowed_by_symmetry": 135, "strongest_line_cm-1": 1156, "strongest_line_percent_of_area": 23, "strongest_line_efficiency_1e-9_per_cm_per_sr": 41, "total_efficiency_1e-9_per_cm_per_sr": 180, "lines": [{"frequency_cm-1": 48, "symmetry": "A′", "area_percent_of_strongest": null, "kinetic_energy_and_motion": "Ba 41%, O 40%"}, {"frequency_cm-1": 54, "symmetry": "A″", "area_percent_of_strongest": "<1", "kinetic_energy_and_motion": "O 45%, Ba 37%"}, {"frequency_cm-1": 55, "symmetry": "A′", "area_percent_of_strongest": "<1", "kinetic_energy_and_motion": "Ba 51%, O 28%"}, {"frequency_cm-1": 59, "symmetry": "A″", "area_percent_of_strongest": 4, "kinetic_energy_and_motion": "O 44%, Ba 32%, P 20%"}, {"frequency_cm-1": 64, "symmetry": "A′", "area_percent_of_strongest": "<1", "kinetic_energy_and_motion": "O 75%"}, {"frequency_cm-1": 66, "symmetry": "A′", "area_percent_of_strongest": "<1", "kinetic_energy_and_motion": "K 32%, O 31%, Ba 26%"}, {"frequency_cm-1": 67, "symmetry": "A″", "area_percent_of_strongest": "<1", "kinetic_energy_and_motion": "O 47%, Ba 37%"}, {"frequency_cm-1": 69, "symmetry": "A′", "area_percent_of_strongest": 2, "kinetic_energy_and_motion": "O 35%, Ba 33%, K 18%"}, {"frequency_cm-1": 71, "symmetry": "A″", "area_percent_of_strongest": "<1", "kinetic_energy_and_motion": "K 42%, Ba 25%, O 25%"}, {"frequency_cm-1": 75, "symmetry": "A″", "area_percent_of_strongest": 2, "kinetic_energy_and_motion": "Ba 46%, O 35%"}, {"frequency_cm-1": 79, "symmetry": "A′", "area_percent_of_strongest": "<1", "kinetic_energy_and_motion": "K 33%, Ba 30%, O 29%"}, {"frequency_cm-1": 80, "symmetry": "A″", "area_percent_of_strongest": "<1", "kinetic_energy_and_motion": "O 43%, Ba 31%"}, {"frequency_cm-1": 86, "symmetry": "A″", "area_percent_of_strongest": 1, "kinetic_energy_and_motion": "O 49%, K 23%, Ba 16%"}, {"frequency_cm-1": 86, "symmetry": "A′", "area_percent_of_strongest": 2, "kinetic_energy_and_motion": "K 48%, O 34%"}, {"frequency_cm-1": 86, "symmetry": "A″", "area_percent_of_strongest": 1, "kinetic_energy_and_motion": "O 39%, K 24%, Ba 19%"}, {"frequency_cm-1": 90, "symmetry": "A′", "area_percent_of_strongest": 1, "kinetic_energy_and_motion": "O 41%, Ba 34%"}, {"frequency_cm-1": 92, "symmetry": "A″", "area_percent_of_strongest": "<1", "kinetic_energy_and_motion": "K 57%, O 20%"}, {"frequency_cm-1": 94, "symmetry": "A′", "area_percent_of_strongest": "<1", "kinetic_energy_and_motion": "K 33%, Ba 32%, O 28%"}, {"frequency_cm-1": 99, "symmetry": "A″", "area_percent_of_strongest": "<1", "kinetic_energy_and_motion": "O 51%, Ba 35%"}, {"frequency_cm-1": 102, "symmetry": "A′", "area_percent_of_strongest": 2, "kinetic_energy_and_motion": "O 57%, Ba 22%, P 18%"}, {"frequency_cm-1": 103, "symmetry": "A′", "area_percent_of_strongest": 1, "kinetic_energy_and_motion": "O 47%, Ba 34%, P 17%"}, {"frequency_cm-1": 105, "symmetry": "A″", "area_percent_of_strongest": "<1", "kinetic_energy_and_motion": "Ba 47%, O 40%"}, {"frequency_cm-1": 106, "symmetry": "A″", "area_percent_of_strongest": "<1", "kinetic_energy_and_motion": "O 48%, K 24%, Ba 17%"}, {"frequency_cm-1": 113, "symmetry": "A″", "area_percent_of_strongest": "<1", "kinetic_energy_and_motion": "O 51%, Ba 19%, P 17%"}, {"frequency_cm-1": 116, "symmetry": "A′", "area_percent_of_strongest": 1, "kinetic_energy_and_motion": "O 37%, Ba 37%"}, {"frequency_cm-1": 118, "symmetry": "A′", "area_percent_of_strongest": "<1", "kinetic_energy_and_motion": "O 44%, Ba 25%, K 16%"}, {"frequency_cm-1": 123, "symmetry": "A″", "area_percent_of_strongest": "<1", "kinetic_energy_and_motion": "Ba 49%, O 40%"}, {"frequency_cm-1": 123, "symmetry": "A′", "area_percent_of_strongest": 1, "kinetic_energy_and_motion": "O 68%, Ba 22%"}, {"frequency_cm-1": 127, "symmetry": "A′", "area_percent_of_strongest": 1, "kinetic_energy_and_motion": "O 48%, Ba 19%, P 19%"}, {"frequency_cm-1": 128, "symmetry": "A″", "area_percent_of_strongest": "<1", "kinetic_energy_and_motion": "O 39%, Ba 35%, K 17%"}, {"frequency_cm-1": 133, "symmetry": "A″", "area_percent_of_strongest": "<1", "kinetic_energy_and_motion": "O 56%, P 22%, Ba 21%"}, {"frequency_cm-1": 135, "symmetry": "A″", "area_percent_of_strongest": 1, "kinetic_energy_and_motion": "O 47%, K 30%"}, {"frequency_cm-1": 136, "symmetry": "A′", "area_percent_of_strongest": 2, "kinetic_energy_and_motion": "O 54%, K 27%"}, {"frequency_cm-1": 140, "symmetry": "A″", "area_percent_of_strongest": 1, "kinetic_energy_and_motion": "O 78%, P 19%"}, {"frequency_cm-1": 149, "symmetry": "A′", "area_percent_of_strongest": 2, "kinetic_energy_and_motion": "O 72%, P 17%"}, {"frequency_cm-1": 150, "symmetry": "A″", "area_percent_of_strongest": "<1", "kinetic_energy_and_motion": "O 69%, P 17%"}, {"frequency_cm-1": 157, "symmetry": "A′", "area_percent_of_strongest": 1, "kinetic_energy_and_motion": "O 73%"}, {"frequency_cm-1": 160, "symmetry": "A′", "area_percent_of_strongest": 2, "kinetic_energy_and_motion": "O 67%, Ba 18%"}, {"frequency_cm-1": 160, "symmetry": "A″", "area_percent_of_strongest": "<1", "kinetic_energy_and_motion": "O 64%, Ba 21%"}, {"frequency_cm-1": 165, "symmetry": "A′", "area_percent_of_strongest": 1, "kinetic_energy_and_motion": "O 67%, Ba 19%"}, {"frequency_cm-1": 167, "symmetry": "A″", "area_percent_of_strongest": 2, "kinetic_energy_and_motion": "O 63%, Ba 21%"}, {"frequency_cm-1": 174, "symmetry": "A″", "area_percent_of_strongest": 1, "kinetic_energy_and_motion": "O 77%, P 20%"}, {"frequency_cm-1": 174, "symmetry": "A′", "area_percent_of_strongest": 2, "kinetic_energy_and_motion": "O 73%"}, {"frequency_cm-1": 179, "symmetry": "A′", "area_percent_of_strongest": "<1", "kinetic_energy_and_motion": "O 83%"}, {"frequency_cm-1": 182, "symmetry": "A″", "area_percent_of_strongest": 2, "kinetic_energy_and_motion": "O 86%"}, {"frequency_cm-1": 202, "symmetry": "A′", "area_percent_of_strongest": 7, "kinetic_energy_and_motion": "O 77%, P 20%"}, {"frequency_cm-1": 206, "symmetry": "A″", "area_percent_of_strongest": 4, "kinetic_energy_and_motion": "O 77%, P 22%"}, {"frequency_cm-1": 240, "symmetry": "A′", "area_percent_of_strongest": 5, "kinetic_energy_and_motion": "O 87%"}, {"frequency_cm-1": 247, "symmetry": "A″", "area_percent_of_strongest": 9, "kinetic_energy_and_motion": "O 87%"}, {"frequency_cm-1": 265, "symmetry": "A′", "area_percent_of_strongest": 5, "kinetic_energy_and_motion": "O 90%"}, {"frequency_cm-1": 265, "symmetry": "A″", "area_percent_of_strongest": 4, "kinetic_energy_and_motion": "O 91%"}, {"frequency_cm-1": 268, "symmetry": "A″", "area_percent_of_strongest": 2, "kinetic_energy_and_motion": "O 82%, P 17%"}, {"frequency_cm-1": 273, "symmetry": "A′", "area_percent_of_strongest": 8, "kinetic_energy_and_motion": "O 84%, P 15%"}, {"frequency_cm-1": 294, "symmetry": "A″", "area_percent_of_strongest": 1, "kinetic_energy_and_motion": "O 85%"}, {"frequency_cm-1": 298, "symmetry": "A′", "area_percent_of_strongest": 1, "kinetic_energy_and_motion": "O 86%"}, {"frequency_cm-1": 305, "symmetry": "A″", "area_percent_of_strongest": 4, "kinetic_energy_and_motion": "O 93%"}, {"frequency_cm-1": 314, "symmetry": "A′", "area_percent_of_strongest": 18, "kinetic_energy_and_motion": "O 90%"}, {"frequency_cm-1": 325, "symmetry": "A′", "area_percent_of_strongest": 10, "kinetic_energy_and_motion": "O 86%"}, {"frequency_cm-1": 327, "symmetry": "A″", "area_percent_of_strongest": 1, "kinetic_energy_and_motion": "O 91%"}, {"frequency_cm-1": 328, "symmetry": "A′", "area_percent_of_strongest": 3, "kinetic_energy_and_motion": "O 90%"}, {"frequency_cm-1": 336, "symmetry": "A″", "area_percent_of_strongest": "<1", "kinetic_energy_and_motion": "O 84%, P 16%"}, {"frequency_cm-1": 343, "symmetry": "A″", "area_percent_of_strongest": 2, "kinetic_energy_and_motion": "O 85%"}, {"frequency_cm-1": 356, "symmetry": "A′", "area_percent_of_strongest": 5, "kinetic_energy_and_motion": "O 86%"}, {"frequency_cm-1": 359, "symmetry": "A″", "area_percent_of_strongest": 4, "kinetic_energy_and_motion": "O 85%"}, {"frequency_cm-1": 365, "symmetry": "A′", "area_percent_of_strongest": 5, "kinetic_energy_and_motion": "O 82%, P 17%"}, {"frequency_cm-1": 373, "symmetry": "A′", "area_percent_of_strongest": 11, "kinetic_energy_and_motion": "O 91%"}, {"frequency_cm-1": 390, "symmetry": "A″", "area_percent_of_strongest": "<1", "kinetic_energy_and_motion": "O 89%"}, {"frequency_cm-1": 410, "symmetry": "A″", "area_percent_of_strongest": 3, "kinetic_energy_and_motion": "O 86%"}, {"frequency_cm-1": 421, "symmetry": "A′", "area_percent_of_strongest": 8, "kinetic_energy_and_motion": "O 89%"}, {"frequency_cm-1": 430, "symmetry": "A′", "area_percent_of_strongest": 4, "kinetic_energy_and_motion": "O 87%"}, {"frequency_cm-1": 430, "symmetry": "A″", "area_percent_of_strongest": 2, "kinetic_energy_and_motion": "O 89%"}, {"frequency_cm-1": 438, "symmetry": "A′", "area_percent_of_strongest": 1, "kinetic_energy_and_motion": "O 76%, P 24%"}, {"frequency_cm-1": 447, "symmetry": "A″", "area_percent_of_strongest": "<1", "kinetic_energy_and_motion": "O 87%"}, {"frequency_cm-1": 454, "symmetry": "A″", "area_percent_of_strongest": 2, "kinetic_energy_and_motion": "O 81%, P 19%"}, {"frequency_cm-1": 455, "symmetry": "A′", "area_percent_of_strongest": 1, "kinetic_energy_and_motion": "O 80%, P 20%"}, {"frequency_cm-1": 466, "symmetry": "A′", "area_percent_of_strongest": 2, "kinetic_energy_and_motion": "O 75%, P 25%"}, {"frequency_cm-1": 468, "symmetry": "A″", "area_percent_of_strongest": 1, "kinetic_energy_and_motion": "O 79%, P 21%"}, {"frequency_cm-1": 470, "symmetry": "A′", "area_percent_of_strongest": 2, "kinetic_energy_and_motion": "O 83%, P 17%"}, {"frequency_cm-1": 483, "symmetry": "A″", "area_percent_of_strongest": "<1", "kinetic_energy_and_motion": "O 66%, P 34%"}, {"frequency_cm-1": 485, "symmetry": "A′", "area_percent_of_strongest": 2, "kinetic_energy_and_motion": "O 64%, P 36%"}, {"frequency_cm-1": 487, "symmetry": "A″", "area_percent_of_strongest": "<1", "kinetic_energy_and_motion": "O 77%, P 23%"}, {"frequency_cm-1": 498, "symmetry": "A′", "area_percent_of_strongest": 1, "kinetic_energy_and_motion": "O 70%, P 30%"}, {"frequency_cm-1": 498, "symmetry": "A″", "area_percent_of_strongest": "<1", "kinetic_energy_and_motion": "O 77%, P 23%"}, {"frequency_cm-1": 502, "symmetry": "A′", "area_percent_of_strongest": 2, "kinetic_energy_and_motion": "O 68%, P 32%"}, {"frequency_cm-1": 516, "symmetry": "A″", "area_percent_of_strongest": 1, "kinetic_energy_and_motion": "O 71%, P 29%"}, {"frequency_cm-1": 518, "symmetry": "A′", "area_percent_of_strongest": "<1", "kinetic_energy_and_motion": "O 80%, P 20%"}, {"frequency_cm-1": 527, "symmetry": "A″", "area_percent_of_strongest": "<1", "kinetic_energy_and_motion": "O 69%, P 30%"}, {"frequency_cm-1": 533, "symmetry": "A′", "area_percent_of_strongest": 3, "kinetic_energy_and_motion": "O 72%, P 28%"}, {"frequency_cm-1": 536, "symmetry": "A″", "area_percent_of_strongest": "<1", "kinetic_energy_and_motion": "O 73%, P 27%"}, {"frequency_cm-1": 540, "symmetry": "A″", "area_percent_of_strongest": "<1", "kinetic_energy_and_motion": "O 73%, P 27%"}, {"frequency_cm-1": 540, "symmetry": "A′", "area_percent_of_strongest": 1, "kinetic_energy_and_motion": "O 73%, P 27%"}, {"frequency_cm-1": 555, "symmetry": "A′", "area_percent_of_strongest": 2, "kinetic_energy_and_motion": "O 75%, P 25%"}, {"frequency_cm-1": 561, "symmetry": "A″", "area_percent_of_strongest": 1, "kinetic_energy_and_motion": "O 74%, P 26%"}, {"frequency_cm-1": 579, "symmetry": "A′", "area_percent_of_strongest": "<1", "kinetic_energy_and_motion": "O 69%, P 31%"}, {"frequency_cm-1": 584, "symmetry": "A″", "area_percent_of_strongest": "<1", "kinetic_energy_and_motion": "O 68%, P 31%"}, {"frequency_cm-1": 654, "symmetry": "A″", "area_percent_of_strongest": 3, "kinetic_energy_and_motion": "O 51%, P 49%"}, {"frequency_cm-1": 655, "symmetry": "A′", "area_percent_of_strongest": 73, "kinetic_energy_and_motion": "O 55%, P 45%"}, {"frequency_cm-1": 680, "symmetry": "A″", "area_percent_of_strongest": "<1", "kinetic_energy_and_motion": "O 59%, P 41%"}, {"frequency_cm-1": 687, "symmetry": "A′", "area_percent_of_strongest": "<1", "kinetic_energy_and_motion": "P 53%, O 47%"}, {"frequency_cm-1": 703, "symmetry": "A′", "area_percent_of_strongest": 6, "kinetic_energy_and_motion": "O 53%, P 47%"}, {"frequency_cm-1": 728, "symmetry": "A″", "area_percent_of_strongest": "<1", "kinetic_energy_and_motion": "P 57%, O 43%"}, {"frequency_cm-1": 740, "symmetry": "A″", "area_percent_of_strongest": "<1", "kinetic_energy_and_motion": "P 57%, O 43%"}, {"frequency_cm-1": 760, "symmetry": "A′", "area_percent_of_strongest": 2, "kinetic_energy_and_motion": "P 60%, O 40%; stretches P–O"}, {"frequency_cm-1": 768, "symmetry": "A′", "area_percent_of_strongest": "<1", "kinetic_energy_and_motion": "P 67%, O 33%; stretches P–O"}, {"frequency_cm-1": 777, "symmetry": "A″", "area_percent_of_strongest": "<1", "kinetic_energy_and_motion": "P 65%, O 35%; stretches P–O"}, {"frequency_cm-1": 889, "symmetry": "A′", "area_percent_of_strongest": "<1", "kinetic_energy_and_motion": "O 84%, P 16%; stretches P–O"}, {"frequency_cm-1": 906, "symmetry": "A″", "area_percent_of_strongest": 1, "kinetic_energy_and_motion": "O 81%, P 19%; stretches P–O"}, {"frequency_cm-1": 945, "symmetry": "A″", "area_percent_of_strongest": "<1", "kinetic_energy_and_motion": "O 85%, P 15%; stretches P–O"}, {"frequency_cm-1": 965, "symmetry": "A′", "area_percent_of_strongest": 3, "kinetic_energy_and_motion": "O 81%, P 19%; stretches P–O"}, {"frequency_cm-1": 981, "symmetry": "A′", "area_percent_of_strongest": "<1", "kinetic_energy_and_motion": "O 83%, P 17%; stretches P–O"}, {"frequency_cm-1": 1009, "symmetry": "A″", "area_percent_of_strongest": 1, "kinetic_energy_and_motion": "O 83%, P 17%; stretches P–O"}, {"frequency_cm-1": 1044, "symmetry": "A′", "area_percent_of_strongest": 2, "kinetic_energy_and_motion": "O 88%; stretches P–O"}, {"frequency_cm-1": 1056, "symmetry": "A″", "area_percent_of_strongest": "<1", "kinetic_energy_and_motion": "O 88%; stretches P–O"}, {"frequency_cm-1": 1064, "symmetry": "A″", "area_percent_of_strongest": "<1", "kinetic_energy_and_motion": "O 90%; stretches P–O"}, {"frequency_cm-1": 1068, "symmetry": "A′", "area_percent_of_strongest": "<1", "kinetic_energy_and_motion": "O 95%; stretches P–O"}, {"frequency_cm-1": 1073, "symmetry": "A′", "area_percent_of_strongest": 2, "kinetic_energy_and_motion": "O 72%, P 28%; stretches P–O"}, {"frequency_cm-1": 1079, "symmetry": "A′", "area_percent_of_strongest": 1, "kinetic_energy_and_motion": "O 73%, P 27%; stretches P–O"}, {"frequency_cm-1": 1086, "symmetry": "A″", "area_percent_of_strongest": "<1", "kinetic_energy_and_motion": "O 71%, P 29%; stretches P–O"}, {"frequency_cm-1": 1094, "symmetry": "A″", "area_percent_of_strongest": "<1", "kinetic_energy_and_motion": "O 73%, P 27%; stretches P–O"}, {"frequency_cm-1": 1101, "symmetry": "A″", "area_percent_of_strongest": 2, "kinetic_energy_and_motion": "O 78%, P 22%; stretches P–O"}, {"frequency_cm-1": 1115, "symmetry": "A′", "area_percent_of_strongest": 3, "kinetic_energy_and_motion": "O 74%, P 26%; stretches P–O"}, {"frequency_cm-1": 1126, "symmetry": "A′", "area_percent_of_strongest": 2, "kinetic_energy_and_motion": "O 74%, P 26%; stretches P–O"}, {"frequency_cm-1": 1143, "symmetry": "A″", "area_percent_of_strongest": 1, "kinetic_energy_and_motion": "O 70%, P 30%; stretches P–O"}, {"frequency_cm-1": 1146, "symmetry": "A″", "area_percent_of_strongest": 1, "kinetic_energy_and_motion": "O 70%, P 30%; stretches P–O"}, {"frequency_cm-1": 1156, "symmetry": "A′", "area_percent_of_strongest": 100, "kinetic_energy_and_motion": "O 69%, P 31%; stretches P–O"}, {"frequency_cm-1": 1227, "symmetry": "A′", "area_percent_of_strongest": 2, "kinetic_energy_and_motion": "O 54%, P 46%; stretches P–O"}, {"frequency_cm-1": 1230, "symmetry": "A″", "area_percent_of_strongest": "<1", "kinetic_energy_and_motion": "O 54%, P 46%; stretches P–O"}, {"frequency_cm-1": 1232, "symmetry": "A″", "area_percent_of_strongest": 3, "kinetic_energy_and_motion": "O 56%, P 44%; stretches P–O"}, {"frequency_cm-1": 1233, "symmetry": "A′", "area_percent_of_strongest": 3, "kinetic_energy_and_motion": "O 56%, P 44%; stretches P–O"}, {"frequency_cm-1": 1248, "symmetry": "A′", "area_percent_of_strongest": 2, "kinetic_energy_and_motion": "O 54%, P 46%; stretches P–O"}, {"frequency_cm-1": 1258, "symmetry": "A′", "area_percent_of_strongest": 1, "kinetic_energy_and_motion": "O 55%, P 45%; stretches P–O"}, {"frequency_cm-1": 1259, "symmetry": "A″", "area_percent_of_strongest": "<1", "kinetic_energy_and_motion": "O 55%, P 45%; stretches P–O"}, {"frequency_cm-1": 1270, "symmetry": "A′", "area_percent_of_strongest": 3, "kinetic_energy_and_motion": "O 54%, P 46%; stretches P–O"}, {"frequency_cm-1": 1274, "symmetry": "A″", "area_percent_of_strongest": 2, "kinetic_energy_and_motion": "O 54%, P 46%; stretches P–O"}, {"frequency_cm-1": 1288, "symmetry": "A″", "area_percent_of_strongest": 3, "kinetic_energy_and_motion": "O 54%, P 46%; stretches P–O"}], "optical_modes_by_where_symmetry_allows_them": {"Raman and infrared": "67A′ + 68A″"}, "mean_electronic_permittivity": 2.5}, "ground_state": {"method": "r²SCAN", "program": "dft", "energy_above_hull_meV_per_atom": 6, "magnetic_order": "none"}, "notes_on_the_results": {"notes": ["Its lines under 50 cm⁻¹ aren't counted among the strongest, in the shares or in the efficiencies. They lie close to the laser's own line, and their areas go nearly as the inverse square of an unsure frequency. As calculated, and in percent of the strongest line above 50 cm⁻¹, the area is 3 at 48 cm⁻¹.", "The line at 655 cm⁻¹ is 73% as strong as the strongest, so the calculation's error could make them change places.", "In the vibration at 1156 cm⁻¹, with the largest move of an atom taken as 0.1 Å, the first-order changes of length include −0.07 to +0.14 Å for P–O (1.48 to 1.64 Å long, and changing most at 1.49), −0.07 to 0.00 Å for Ba–O (2.64 to 3.01 Å long, and changing most at 2.76) and −0.06 to 0.00 Å for K–O (2.71 to 3.15 Å long, and changing most at 2.71).", "For the three strongest lines above 50 cm⁻¹, the sites with at least 15% of the kinetic energy are: none in the A′ line at 1156 cm⁻¹; none in the A′ line at 655 cm⁻¹; O15 (33%) and O1 (19%) in the A′ line at 314 cm⁻¹. An element's sites are numbered in the structure's order.", "Polar modes are given at their transverse frequencies, with only the Raman area that is scattered within about 15 cm⁻¹ of those. Their longitudinal and oblique waves scatter at other frequencies, up to 1309 cm⁻¹, and are left out of the lines, the total and the shares."]}, "run_times": {"this_property": ["r²SCAN DFPT Γ-point phonons, permittivity and Born charges with their ground state (46 atoms, 18 k-points, further k-points of its own for the field's response): 4.6 min on 16 vCPUs (AMD EPYC).", "r²SCAN DFPT Raman tensors and χ⁽²⁾ with their ground state (46 atoms, 12 k-points, 18-point k-mesh for the density and further k-points of its own for the field's response): 3.4 min on 16 vCPUs (Intel Xeon).", "Together these used 2.1 vCPU-hours."]}}